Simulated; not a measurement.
{"formula": "Cu2HgSiTeS3", "space_group": "Cm", "property": "point defect", "of": {"defect": "N on Te's site"}, "method": {"name": "DD-RSH-CAM supercell at one k-point, with the atoms held where r²SCAN left them after a search in PBEsol, and corrected for its size", "program": "VASP 6.6.1, with our DFT code for the band gap and the permittivities, our DFT code for the step to the valence-band top, and pydefect 0.10.1 for the correction", "known_error": "Four deep acceptors' levels were 0.4 to 1.2 eV deeper than measured. Any check of this hybrid's levels against measurement, here or in the notes, used r²SCAN's step from the supercell's highest filled level to the valence-band top. None was repeated with the hybrid's own step, which is used here. That step is calculated in our DFT code, and is taken to be the same in VASP."}, "notes": ["Charges from +1 to −1 were calculated, in a supercell of 48 atoms whose images lie 10.3 Å apart. There, at one mean-value k-point, away from Γ, VASP relaxed eight defect structures with PBEsol, and then, with r²SCAN, the best at each charge that the defect held. A relaxation stops, often at its first step in the second functional, once it is predicted to gain under 4 meV more in the first or 8 meV in the second, and that gain is counted. One that runs out of steps may have up to 50 meV left. The size correction (after Kumagai and Oba) uses a static permittivity of 12 to 21 by axis.", "Only the nearest neighbours are listed, so longer bonds may be left out.", "The remaining notes are on the crystal's structure and ground state.", "r²SCAN puts Cu's and Ag's filled d levels too high, so such a compound's gap is typically 0.6 to 1.1 eV too narrow, and can close."], "caution": "Some of these results are doubtful; see the notes after them.", "values": {"host_band_gap_eV": 1.46, "stable_charges": [0, -1], "transition_levels": [{"charges": "0/-1", "above_valence_band_eV": null, "below_conduction_band_eV": null}]}, "structure": {"cell": {"a": 8.026, "b": 7.975, "c": 6.559, "beta": 125.86}, "sites": [["Cu", "4b", 0, 0.2242, 0], ["Hg", "2a", 0.4974, 0, 0.4831], ["Si", "2a", 0.9566, 0, 0.454], ["Te", "2a", 0.341, 0, 0.7563], ["S", "2a", 0.8876, 0, 0.7272], ["S", "4b", 0.348, 0.2834, 0.2122]], "relaxed_in": "r²SCAN", "starting_structure": "a calculated one from the Open Quantum Materials Database"}, "ground_state": {"method": "r²SCAN", "program": "our DFT code", "energy_above_hull_meV_per_atom": 91, "magnetic_order": "none"}, "notes_on_the_results": {"notes": ["VASP then ran DD-RSH-CAM on two of the defect's structures and on the perfect cell, with the atoms held. Those are the states that were stable in r²SCAN or might become so, and the hybrid hasn't tested any other charge. The valence-band top is the perfect cell's highest level, moved by DD-RSH-CAM's own step from its k-point to the true top, and the gap of 1.5 eV is DD-RSH-CAM's by our DFT code. These values leave out spin–orbit coupling, which hardly changes the ground state's gap. The step from the perfect cell's highest filled level to the valence-band top is 0.21 eV, by two DD-RSH-CAM runs in our DFT code on r²SCAN's structures: the perfect supercell at its one k-point, and the crystal's own cell on a k-mesh. Having only one k-point shifts that level, usually downwards through the exact exchange, and counting the step from it cancels that error. DD-RSH-CAM's share of exact exchange falls from 100% at short range to 10% at long range, which is the inverse of the crystal's electronic permittivity, and is half way between at 0.4 Å. In our tests DD-RSH-CAM gives Cu₂O its measured gap, but makes those of CuCl, CuBr and CuI 0.5 to 0.8 eV too wide.", "A carrier is widely spread in the hybrid. In so small a cell its exchange with itself and the size correction then make its level too deep, so that isn't settled. In our tests such acceptors came out 0.15 to 0.35 eV deeper than measured.", "As the Fermi level rises through the gap, the defect's charge goes from 0 to −1. (0/−1) isn't settled, and came out 0.13 eV above the valence-band top and 1.33 eV below the conduction-band bottom. No positive state was found to be stable in the gap.", "Counting from the valence-band top, the study from r²SCAN's energies, in HSE06's gap of 1.2 eV, has (0/−1) shallow, about 0.047 eV from the valence-band top by a hydrogen-like model.", "At a charge of −1, it has 1 Si at 1.71 Å, 2 Cu at 2.00 Å and 1 Hg at 2.23 Å, where Te had 1 Si at 2.51 Å, 2 Cu at 2.58 Å and 1 Hg at 2.72 Å, and lies 0.3 Å off the site, and 2 Cu atoms have moved 0.7 to 0.8 Å towards the defect's site. At a charge of 0, with one unpaired electron and 57% of the atoms' spin on two Te, three Cu and one S, it has 1 Si at 1.71 Å, 2 Cu at 1.99 Å and 1 Hg at 2.26 Å, where Te had 1 Si at 2.51 Å, 2 Cu at 2.58 Å and 1 Hg at 2.72 Å, and lies 0.4 Å off the site, and 2 Cu atoms have moved 0.8 Å towards the defect's site.", "At a charge of 0, DD-RSH-CAM leaves a force of 0.8 eV/Å, net of any in the perfect cell, on an atom, so that state might gain up to some tenths of an eV by relaxing. At a charge of 0 a carrier has a wide orbital, which in so small a cell gains up to 0.19 eV too much by exchange with itself, so it may be bound that much less."]}, "run_times": {"this_property": ["Our DFT code, r²SCAN DFPT permittivity and Born charges with their ground state (8 atoms, 245 k-points, further k-points of its own for the field's response): 1.7 min on 16 vCPUs (AMD EPYC).", "Our DFT code, RPA@r²SCAN dielectric matrix at one q-point with its ground state (8 atoms, 4 k-points, 710 empty bands, 150 eV screening cutoff): 16 s on 16 vCPUs (Intel Xeon).", "Our DFT code, DD-RSH-CAM single point (8 atoms, 80 k-points): 74 s on 16 vCPUs (AMD EPYC).", "Our DFT code, DD-RSH-CAM's screened stand-in single point with band energies (8 atoms, 80 k-points, bands at 2 k-points): 99 s on 16 vCPUs (Intel Xeon).", "Our DFT code, r²SCAN single point (8 atoms, 60 k-points): 6 s on 4 vCPUs (AMD EPYC 9R45).", "Our DFT code, HSE06 single point with band energies (8 atoms, 80 k-points, bands at 2 k-points): 82 s on 16 vCPUs (Intel Xeon).", "Our DFT code, r²SCAN single point with band energies (8 atoms, 5×5×5 k-mesh, bands at 4 k-points): 12 s on 4 vCPUs (Intel Xeon).", "Our DFT code, r²SCAN DFPT Γ-point phonons, permittivity and Born charges with their ground state (8 atoms, 245 k-points, further k-points of its own for the field's response): 90 s on 16 vCPUs (AMD EPYC).", "pydefect, finite-size charge corrections, 10 runs: 2 to 3 s each on 4 vCPUs, summing to 23 s.", "Our DFT code, DD-RSH-CAM single point of the perfect supercell for the step to the valence-band top (48 atoms, 1 k-point): 26 s on 16 vCPUs (Intel Xeon).", "Our DFT code, DD-RSH-CAM single point with band edges for the step to the valence-band top (8 atoms, 125 k-points): 12 s on 16 vCPUs (Intel Xeon).", "Its runs, timed or not, include those on the perfect crystal, and the semilocal search for the defect's structures."]}}